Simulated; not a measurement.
{"formula": "Sr4BiO7", "space_group": "P2_1", "property": "infrared spectrum", "method": {"name": "r²SCAN, from the harmonic vibrations at Γ and the Born charges, with those charges from Berry phases, and with the electronic permittivity in HSE06", "program": "dft", "known_error": "In our tests of r²SCAN on 200 measured infrared and Raman lines of 41 crystals, half of the frequencies were within 1.6% and nine in ten within 7%, soft ones worst, but no intensity was compared with a measurement; none of those tests was on a magnet."}, "notes": ["In our tests HSE06's electronic permittivity was 5% below the measured one in MnO, and 7 to 25% below PBEsol+U's in four oxides.", "By symmetry, the optical modes are 35A + 34B, seen in both Raman and infrared spectra.", "Only a few kinds of bond are examined in naming a mode's motion, so it may also stretch others.", "The lines are at their harmonic, transverse frequencies. Stability away from Γ wasn't calculated. Intensities are areas, averaged over directions and for a mole of the formula as it's written. A relative one has the largest as 100. Brackets give the direction of the field that is absorbed. Only the main shares of the kinetic energy are given.", "r²SCAN can greatly overstate the polar distortion of a salt of Pb or Bi, and the frequencies and the static permittivity may then be well off.", "The values leave out spin–orbit coupling.", "The remaining notes are on the crystal's structure and ground state.", "Where the moments lie on non-metals, the gap in r²SCAN can be far narrower than a hybrid functional's.", "r²SCAN can choose the wrong magnetic order, or give one to a crystal that really has none."], "caution": "Some of these results are doubtful; see the notes after them.", "values": {"infrared_active_lines": 69, "strongest_line_cm-1": 305, "its_intensity_km_per_mol": 926, "total_intensity_km_per_mol": 6924, "highest_polar_longitudinal_frequency_cm-1": 640, "lines": [{"frequency_cm-1": 68, "symmetry": "B (⊥ b)", "relative_intensity": 2, "raman_active": true, "kinetic_energy": "O 56%, Sr 40%"}, {"frequency_cm-1": 68, "symmetry": "A (∥ b)", "relative_intensity": 2, "raman_active": true, "kinetic_energy": "Sr 71%, O 22%"}, {"frequency_cm-1": 79, "symmetry": "A (∥ b)", "relative_intensity": 3, "raman_active": true, "kinetic_energy": "Sr 82%"}, {"frequency_cm-1": 83, "symmetry": "A (∥ b)", "relative_intensity": 4, "raman_active": true, "kinetic_energy": "Sr 59%, O 24%, Bi 18%"}, {"frequency_cm-1": 87, "symmetry": "B (⊥ b)", "relative_intensity": 2, "raman_active": true, "kinetic_energy": "Bi 45%, Sr 39%, O 16%"}, {"frequency_cm-1": 94, "symmetry": "A (∥ b)", "relative_intensity": 0, "raman_active": true, "kinetic_energy": "Sr 79%"}, {"frequency_cm-1": 99, "symmetry": "B (⊥ b)", "relative_intensity": 0, "raman_active": true, "kinetic_energy": "Sr 82%, O 16%"}, {"frequency_cm-1": 100, "symmetry": "A (∥ b)", "relative_intensity": 2, "raman_active": true, "kinetic_energy": "Sr 79%, Bi 15%"}, {"frequency_cm-1": 105, "symmetry": "A (∥ b)", "relative_intensity": 4, "raman_active": true, "kinetic_energy": "Sr 82%"}, {"frequency_cm-1": 107, "symmetry": "B (⊥ b)", "relative_intensity": 2, "raman_active": true, "kinetic_energy": "Sr 71%, O 19%"}, {"frequency_cm-1": 113, "symmetry": "B (⊥ b)", "relative_intensity": 4, "raman_active": true, "kinetic_energy": "Sr 77%"}, {"frequency_cm-1": 117, "symmetry": "A (∥ b)", "relative_intensity": 0, "raman_active": true, "kinetic_energy": "Sr 83%"}, {"frequency_cm-1": 119, "symmetry": "B (⊥ b)", "relative_intensity": 0, "raman_active": true, "kinetic_energy": "Sr 85%"}, {"frequency_cm-1": 119, "symmetry": "A (∥ b)", "relative_intensity": 0, "raman_active": true, "kinetic_energy": "Sr 56%, Bi 32%"}, {"frequency_cm-1": 131, "symmetry": "B (⊥ b)", "relative_intensity": 0, "raman_active": true, "kinetic_energy": "Sr 70%, Bi 18%"}, {"frequency_cm-1": 137, "symmetry": "A (∥ b)", "relative_intensity": 6, "raman_active": true, "kinetic_energy": "O 49%, Sr 37%"}, {"frequency_cm-1": 140, "symmetry": "A (∥ b)", "relative_intensity": 8, "raman_active": true, "kinetic_energy": "Sr 57%, O 28%, Bi 15%"}, {"frequency_cm-1": 144, "symmetry": "A (∥ b)", "relative_intensity": 0, "raman_active": true, "kinetic_energy": "Sr 59%, Bi 25%, O 16%"}, {"frequency_cm-1": 144, "symmetry": "B (⊥ b)", "relative_intensity": 5, "raman_active": true, "kinetic_energy": "Sr 55%, O 34%"}, {"frequency_cm-1": 145, "symmetry": "A (∥ b)", "relative_intensity": 12, "raman_active": true, "kinetic_energy": "Sr 66%, O 19%"}, {"frequency_cm-1": 150, "symmetry": "A (∥ b)", "relative_intensity": 1, "raman_active": true, "kinetic_energy": "Sr 53%, O 33%"}, {"frequency_cm-1": 150, "symmetry": "B (⊥ b)", "relative_intensity": 22, "raman_active": true, "kinetic_energy": "Sr 55%, Bi 31%"}, {"frequency_cm-1": 153, "symmetry": "B (⊥ b)", "relative_intensity": 4, "raman_active": true, "kinetic_energy": "Sr 74%, O 25%"}, {"frequency_cm-1": 160, "symmetry": "B (⊥ b)", "relative_intensity": 5, "raman_active": true, "kinetic_energy": "O 62%, Sr 36%"}, {"frequency_cm-1": 165, "symmetry": "A (∥ b)", "relative_intensity": 2, "raman_active": true, "kinetic_energy": "Sr 87%"}, {"frequency_cm-1": 169, "symmetry": "B (⊥ b)", "relative_intensity": 4, "raman_active": true, "kinetic_energy": "Sr 69%, O 30%"}, {"frequency_cm-1": 170, "symmetry": "A (∥ b)", "relative_intensity": 1, "raman_active": true, "kinetic_energy": "O 56%, Sr 43%"}, {"frequency_cm-1": 174, "symmetry": "B (⊥ b)", "relative_intensity": 1, "raman_active": true, "kinetic_energy": "Sr 78%"}, {"frequency_cm-1": 184, "symmetry": "A (∥ b)", "relative_intensity": 0, "raman_active": true, "kinetic_energy": "O 45%, Sr 41%"}, {"frequency_cm-1": 185, "symmetry": "B (⊥ b)", "relative_intensity": 4, "raman_active": true, "kinetic_energy": "Sr 52%, O 45%"}, {"frequency_cm-1": 185, "symmetry": "A (∥ b)", "relative_intensity": 0, "raman_active": true, "kinetic_energy": "Sr 50%, O 43%"}, {"frequency_cm-1": 196, "symmetry": "B (⊥ b)", "relative_intensity": 2, "raman_active": true, "kinetic_energy": "Sr 79%, O 18%"}, {"frequency_cm-1": 201, "symmetry": "A (∥ b)", "relative_intensity": 0, "raman_active": true, "kinetic_energy": "O 68%, Sr 24%"}, {"frequency_cm-1": 211, "symmetry": "B (⊥ b)", "relative_intensity": 38, "raman_active": true, "kinetic_energy": "O 51%, Sr 45%"}, {"frequency_cm-1": 224, "symmetry": "B (⊥ b)", "relative_intensity": 18, "raman_active": true, "kinetic_energy": "O 89%", "motion": "turns BiO₆ groups"}, {"frequency_cm-1": 226, "symmetry": "A (∥ b)", "relative_intensity": 6, "raman_active": true, "kinetic_energy": "O 90%", "motion": "bends BiO₆ groups"}, {"frequency_cm-1": 227, "symmetry": "B (⊥ b)", "relative_intensity": 20, "raman_active": true, "kinetic_energy": "O 61%, Sr 31%"}, {"frequency_cm-1": 237, "symmetry": "A (∥ b)", "relative_intensity": 6, "raman_active": true, "kinetic_energy": "O 91%"}, {"frequency_cm-1": 243, "symmetry": "B (⊥ b)", "relative_intensity": 2, "raman_active": true, "kinetic_energy": "O 87%"}, {"frequency_cm-1": 262, "symmetry": "A (∥ b)", "relative_intensity": 47, "raman_active": true, "kinetic_energy": "O 88%", "motion": "bends BiO₆ groups"}, {"frequency_cm-1": 270, "symmetry": "A (∥ b)", "relative_intensity": 5, "raman_active": true, "kinetic_energy": "O 95%", "motion": "bends BiO₆ groups"}, {"frequency_cm-1": 274, "symmetry": "B (⊥ b)", "relative_intensity": 16, "raman_active": true, "kinetic_energy": "O 95%", "motion": "bends BiO₆ groups"}, {"frequency_cm-1": 286, "symmetry": "B (⊥ b)", "relative_intensity": 2, "raman_active": true, "kinetic_energy": "O 83%", "motion": "bends BiO₆ groups"}, {"frequency_cm-1": 288, "symmetry": "A (∥ b)", "relative_intensity": 35, "raman_active": true, "kinetic_energy": "O 87%", "motion": "bends BiO₆ groups"}, {"frequency_cm-1": 299, "symmetry": "B (⊥ b)", "relative_intensity": 18, "raman_active": true, "kinetic_energy": "O 87%", "motion": "bends BiO₆ groups"}, {"frequency_cm-1": 305, "symmetry": "B (⊥ b)", "relative_intensity": 100, "raman_active": true, "kinetic_energy": "O 74%", "motion": "bends BiO₆ groups"}, {"frequency_cm-1": 309, "symmetry": "B (⊥ b)", "relative_intensity": 85, "raman_active": true, "kinetic_energy": "O 86%", "motion": "bends BiO₆ groups"}, {"frequency_cm-1": 310, "symmetry": "A (∥ b)", "relative_intensity": 0, "raman_active": true, "kinetic_energy": "O 97%", "motion": "bends BiO₆ groups"}, {"frequency_cm-1": 316, "symmetry": "A (∥ b)", "relative_intensity": 0, "raman_active": true, "kinetic_energy": "O 94%"}, {"frequency_cm-1": 326, "symmetry": "B (⊥ b)", "relative_intensity": 6, "raman_active": true, "kinetic_energy": "O 94%", "motion": "bends BiO₆ groups"}, {"frequency_cm-1": 341, "symmetry": "B (⊥ b)", "relative_intensity": 1, "raman_active": true, "kinetic_energy": "O 98%"}, {"frequency_cm-1": 342, "symmetry": "A (∥ b)", "relative_intensity": 0, "raman_active": true, "kinetic_energy": "O 98%", "motion": "bends BiO₆ groups"}, {"frequency_cm-1": 345, "symmetry": "B (⊥ b)", "relative_intensity": 11, "raman_active": true, "kinetic_energy": "O 99%", "motion": "bends BiO₆ groups"}, {"frequency_cm-1": 351, "symmetry": "A (∥ b)", "relative_intensity": 7, "raman_active": true, "kinetic_energy": "O 91%", "motion": "bends BiO₆ groups"}, {"frequency_cm-1": 378, "symmetry": "B (⊥ b)", "relative_intensity": 0, "raman_active": true, "kinetic_energy": "O 98%", "motion": "bends BiO₆ groups"}, {"frequency_cm-1": 392, "symmetry": "A (∥ b)", "relative_intensity": 0, "raman_active": true, "kinetic_energy": "O 98%", "motion": "bends BiO₆ groups"}, {"frequency_cm-1": 399, "symmetry": "A (∥ b)", "relative_intensity": 2, "raman_active": true, "kinetic_energy": "O 95%", "motion": "bends BiO₆ groups"}, {"frequency_cm-1": 432, "symmetry": "A (∥ b)", "relative_intensity": 18, "raman_active": true, "kinetic_energy": "O 98%", "motion": "stretches Bi–O antisymmetrically"}, {"frequency_cm-1": 443, "symmetry": "B (⊥ b)", "relative_intensity": 7, "raman_active": true, "kinetic_energy": "O 99%", "motion": "stretches Bi–O antisymmetrically"}, {"frequency_cm-1": 468, "symmetry": "A (∥ b)", "relative_intensity": 0, "raman_active": true, "kinetic_energy": "O 99%", "motion": "stretches Bi–O antisymmetrically"}, {"frequency_cm-1": 501, "symmetry": "B (⊥ b)", "relative_intensity": 2, "raman_active": true, "kinetic_energy": "O 98%", "motion": "stretches Bi–O antisymmetrically"}, {"frequency_cm-1": 502, "symmetry": "A (∥ b)", "relative_intensity": 43, "raman_active": true, "kinetic_energy": "O 97%", "motion": "stretches Bi–O antisymmetrically"}, {"frequency_cm-1": 504, "symmetry": "B (⊥ b)", "relative_intensity": 68, "raman_active": true, "kinetic_energy": "O 95%", "motion": "stretches Bi–O antisymmetrically"}, {"frequency_cm-1": 508, "symmetry": "A (∥ b)", "relative_intensity": 12, "raman_active": true, "kinetic_energy": "O 96%", "motion": "stretches Bi–O antisymmetrically"}, {"frequency_cm-1": 548, "symmetry": "B (⊥ b)", "relative_intensity": 5, "raman_active": true, "kinetic_energy": "O 99%", "motion": "stretches Bi–O antisymmetrically"}, {"frequency_cm-1": 574, "symmetry": "B (⊥ b)", "relative_intensity": 48, "raman_active": true, "kinetic_energy": "O 96%", "motion": "stretches Bi–O antisymmetrically"}, {"frequency_cm-1": 586, "symmetry": "A (∥ b)", "relative_intensity": 1, "raman_active": true, "kinetic_energy": "O 95%", "motion": "stretches Bi–O antisymmetrically"}, {"frequency_cm-1": 617, "symmetry": "B (⊥ b)", "relative_intensity": 10, "raman_active": true, "kinetic_energy": "O 98%", "motion": "stretches Bi–O"}, {"frequency_cm-1": 617, "symmetry": "A (∥ b)", "relative_intensity": 5, "raman_active": true, "kinetic_energy": "O 98%", "motion": "stretches Bi–O"}]}, "structure": {"cell": {"a": 7.071, "b": 6.047, "c": 9.21, "beta": 99.97}, "sites": [["Sr", "2a", -0.0003, 0, 0.3805], ["Sr", "2a", 0.1154, 0.5428, 0.0794], ["Sr", "2a", 0.4023, 0.4968, 0.4404], ["Sr", "2a", 0.4898, 0.4914, 0.871], ["Bi", "2a", 0.2436, 0.003, 0.7525], ["O", "2a", 0.048, 0.4389, 0.3351], ["O", "2a", 0.166, 0.2999, 0.8628], ["O", "2a", 0.2151, 0.8383, 0.9449], ["O", "2a", 0.2645, 0.1896, 0.5664], ["O", "2a", 0.3187, 0.8845, 0.3212], ["O", "2a", 0.3231, 0.7135, 0.6492], ["O", "2a", 0.4617, 0.5513, 0.16]], "relaxed_in": "r²SCAN", "starting_structure": "a calculated one from the Alexandria database"}, "ground_state": {"method": "r²SCAN", "program": "dft", "energy_above_hull_meV_per_atom": 52, "magnetic_order": "ferromagnetic", "kind_of_order_is_decided_in_this_method": false}, "notes_on_the_results": {"notes": ["The second strongest line, at 309 cm⁻¹, is 85% as strong as the strongest, so a small error could make them change places.", "The Born charges, as means over directions and each element's atoms, are 2.46 for Sr, 4.37 for Bi and −2.03 for O. A line's dipole needn't follow from the mean Born charges, since their principal values run from 1.94 to 3.37 for Sr and from −3.15 to −0.39 for O.", "The remaining notes are on the crystal's structure and ground state.", "The magnetic order is undecided, since the lowest states are too close to rank with confidence."]}, "run_times": {"this_property": ["r²SCAN finite-difference Γ-point phonons with their ground state (24 atoms, 60 k-points, spin-polarised): 48 min on 16 vCPUs (AMD EPYC).", "r²SCAN single point with Berry-phase polarisation, 73 runs (24 atoms, 144 k-points, spin-polarised): 3.3 to 6.4 min each on 16 vCPUs (AMD EPYC), summing to 5.2 h.", "HSE06 single point (24 atoms, 24 k-points, spin-polarised): 2.0 min on 16 vCPUs (AMD EPYC).", "HSE06 DFPT permittivity and Born charges with their ground state (24 atoms, 24 k-points, spin-polarised): 74 min on 32 vCPUs (AMD EPYC).", "Together these used 137 vCPU-hours."]}}